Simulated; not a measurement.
{"formula": "Na4Zr2Ge3O12", "space_group": "R-3c", "property": "electric field gradients and quadrupole couplings", "method": {"name": "r²SCAN", "program": "dft", "known_error": "In our tests on 74 crystals, 83 quadrupole couplings of various elements lay typically 10% from the measured ones, and within 25% four times in five, though small ones can be far off."}, "notes": ["The gradients are for atoms at rest. Vzz is the tensor's principal value of largest size. A coupling is the size of eQVzz/h, for the isotope's tabulated quadrupole moment Q (Stone, IAEA, INDC(NDS)-0833, 2021). A site's number counts its element's sites in the structure's order.", "The remaining notes are on the crystal's structure and ground state.", "The gap in r²SCAN is typically 20 to 30% too narrow, by our tests."], "structure": {"cell": {"a": 9.502, "c": 22.302}, "sites": [["Na", "6b", 0, 0, 0], ["Na", "18e", 0.3794, 0, 0.25], ["Zr", "12c", 0, 0, 0.1438], ["Ge", "18e", 0.7044, 0, 0.25], ["O", "36f", 0.0141, 0.1962, 0.6864], ["O", "36f", 0.0182, 0.1784, 0.4192]], "relaxed_in": "r²SCAN", "starting_structure": "a calculated one from the Materials Project"}, "values": {"sites": {"Na1": {"Vzz_1e21_V_per_m2": -0.98, "asymmetry": 0.0, "Vzz_axis": "along c", "isotope": "23Na", "quadrupole_coupling_size_MHz": 2.46, "highest_NQR_line_MHz": 1.23}, "Na2": {"Vzz_1e21_V_per_m2": -0.87, "asymmetry": 0.13, "Vzz_axis": "at 60° to its shortest bond (to O)", "isotope": "23Na", "quadrupole_coupling_size_MHz": 2.18, "highest_NQR_line_MHz": 1.09}, "Zr": {"Vzz_1e21_V_per_m2": 4.12, "asymmetry": 0.0, "isotope": "91Zr", "quadrupole_coupling_size_MHz": 17.5, "highest_NQR_line_MHz": 5.26}, "Ge": {"Vzz_1e21_V_per_m2": 2.6, "asymmetry": 0.64, "isotope": "73Ge", "quadrupole_coupling_size_MHz": 12.3, "highest_NQR_line_MHz": 1.98}, "O1": {"Vzz_1e21_V_per_m2": 8.15, "asymmetry": 0.06, "isotope": "17O", "quadrupole_coupling_size_MHz": 5.04, "highest_NQR_line_MHz": 1.51}, "O2": {"Vzz_1e21_V_per_m2": 8.72, "asymmetry": 0.07, "isotope": "17O", "quadrupole_coupling_size_MHz": 5.4, "highest_NQR_line_MHz": 1.62}}}, "ground_state": {"method": "r²SCAN", "program": "dft", "energy_above_hull_meV_per_atom": 14, "magnetic_order": "none"}, "notes_on_the_results": {"notes": ["The remaining notes are on the crystal's structure and ground state.", "The crystal's relaxation began in space group R-3 with 42 atoms in the primitive cell, and ended within 0.03 Å of the higher symmetry of space group R-3c."]}, "run_times": {"this_property": ["r²SCAN single point with electric field gradients (42 atoms, 4×4×4 k-mesh): 13 s on 16 vCPUs (AMD EPYC)."]}}